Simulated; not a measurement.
{"formula": "Ag2Ga2TeS3", "space_group": "C2", "property": "point defect", "of": {"defect": "Ga vacancy"}, "method": {"name": "r²SCAN supercell at one k-point, searched from several starting structures in PBEsol, corrected for its size, and set against HSE06's band edges", "program": "VASP 6.6.1, with our DFT code for the band edges and the permittivity, and pydefect 0.10.1 for the correction"}, "notes": ["Charges from +3 to −3 were calculated, in a supercell of 48 atoms whose images lie 10.7 Å apart. There, at one mean-value k-point, away from Γ, VASP relaxed 46 defect structures with PBEsol, and then, with r²SCAN, the best at each charge that the defect held. A relaxation stops, often at its first step in the second functional, once it is predicted to gain under 4 meV more in the first or 8 meV in the second, and that gain is counted. One that runs out of steps may have up to 50 meV left. The size correction (after Kumagai and Oba) uses a static permittivity of 9.7 to 10.4 by axis.", "The remaining notes are on the crystal's structure and ground state.", "r²SCAN puts Cu's and Ag's filled d levels too high, so such a compound's gap is typically 0.6 to 1.1 eV too narrow, and can close."], "caution": "Some of these results are doubtful; see the notes after them.", "structure": {"cell": {"a": 12.124, "b": 5.797, "c": 6.044, "beta": 117.53}, "sites": [["Ag", "4c", 0.143, 0, 0.8735], ["Ga", "4c", 0.1292, 0.4557, 0.3928], ["Te", "2a", 0, 0.703, 0], ["S", "2b", 0, 0.2462, 0.5], ["S", "4c", 0.2492, 0.7123, 0.7033]], "relaxed_in": "r²SCAN", "starting_structure": "a calculated one, made by putting other elements into a structure from the Materials Project or the Crystallography Open Database and relaxing it with the learned potential PET-OMat"}, "values": {"host_band_gap_eV": 1.92, "stable_charges": null, "transition_levels": [{"charges": "+1/0", "above_valence_band_eV": null, "below_conduction_band_eV": null}, {"charges": "0/-1", "above_valence_band_eV": null, "below_conduction_band_eV": null}, {"charges": "-1/-2", "above_valence_band_eV": null, "below_conduction_band_eV": null}, {"charges": "-2/-3", "above_valence_band_eV": 1.57, "below_conduction_band_eV": 0.34}], "formation_energy_with_fermi_level_at_valence_band_top_eV": {"+1": 1.92, "0": 2.51, "-1": 3.24, "-2": 4.39, "-3": 5.97}, "formation_energy_with_fermi_level_in_mid_gap_eV": 2.28, "growth_for_these_energies": {"favours_the_defect": "most", "chemical_potentials_from_elements_at_0_K_eV": {"Ga": -1.2}, "in_equilibrium_with": ["the phases into which the crystal would decompose, in its place", "elemental Te", "solid AgGaTe₂ from the Materials Project", "solid Ag₂Te from our own calculations"]}, "opposite_growth": {"chemical_potentials_from_elements_at_0_K_eV": {"Ga": -0.57}, "in_equilibrium_with": ["the phases into which the crystal would decompose, in its place", "elemental Ag", "solid AgGaS₂ from the Materials Project", "solid GaS from the Materials Project"], "adds_to_formation_energy_eV": 0.63}, "unpaired_electrons": {"+1": 0, "0": 1, "-1": 0, "-2": null, "-3": null}}, "ground_state": {"method": "r²SCAN", "program": "our DFT code", "energy_above_hull_meV_per_atom": 25, "magnetic_order": "none"}, "notes_on_the_results": {"notes": ["Aligned by the mean electrostatic potential, HSE06's valence-band top lies 0.41 eV below r²SCAN's, and its conduction-band bottom 0.19 eV above r²SCAN's, whose gap is 1.31 eV with the supercell's settings. These values leave out spin–orbit coupling, which narrows the ground state's gap by 0.02 eV. Unless it is said below, a deep level stays put while those edges move, so its depth changes by that edge's shift.", "At a charge of −3, its 3 nearest S (at first 2.30 Å away) move by under 0.05 Å on average, and its nearest Te (at first 2.59 Å away) moves about 0.4 Å inwards. At a charge of −2, with one unpaired electron and 52% of the atoms' spin on one Te and one S, its 3 nearest S (at first 2.30 Å away) move about 0.05 Å inwards, and its nearest Te (at first 2.59 Å away) moves about 0.45 Å inwards. At a charge of −1, one Te atom nearby moves 1.0 Å towards the site, and then has 1 S at 2.56 Å, 1 Ga at 2.70 Å and 1 Ag at 2.72 Å. At a charge of 0, with one unpaired electron and 66% of the atoms' spin on two S, one Te and one Ag, one Te atom nearby moves 1.0 Å towards the site, and then has 1 S at 2.55 Å, 1 Ag at 2.72 Å and 1 Ga at 2.72 Å. At a charge of +1, one Te atom nearby moves 1.7 Å towards the site, and then has 2 S at 2.45 to 2.50 Å and 1 Ag at 2.82 Å.", "At a charge of +3 it or the atoms near it can rearrange, but the best such structure that was found seems to miss being stable by 0.74 eV (which isn't settled) where it comes nearest: one S atom nearby moves 2.4 Å, into the empty site, and then has 1 S at 2.04 Å and 1 Te at 2.49 Å.", "These energies put the crystal 25 meV per atom above its competing phases of other formulas, which is within the functional's error, so it is taken as level with them, which narrows the chemical potentials' range or fixes them.", "At a charge of −1 at least one starting structure didn't settle, or rearranged the whole cell, and is left out. At a charge of −1 or above, the vacancy's holes can bond the anions around it in many ways. So further starting structures brought those anions together, or moved one towards the empty site. The most promising new structures, if any, were also relaxed in r²SCAN, and count where it finds them clearly lower. A still lower one isn't ruled out.", "This method gives each carrier all of its band edge's move from r²SCAN to HSE06, or none of it, though a carrier may really take a part. Carriers that several atoms near the defect share are given none, which may leave the calculated state too low at a charge of +3, 0 and −2. Carriers in a wide orbital are given all of it, which raises the calculated state by 0.4 eV at a charge of +2, and may be too much. So the energy at a charge of +3 or +2 turns on that, and isn't settled. That leaves the list of stable charges and the levels (+1/0) and (0/−1) unsettled.", "These numbers aren't settled, and are only for information. The charges that came out stable are +1, 0, −1, −2 and −3. With the Fermi level at the valence-band top, the formation energy came out at 2.66 eV at a charge of +3 and 2.10 eV at +2. Counted from the valence-band top, the runs put the level (+1/0) at 0.59 eV and the level (0/−1) at 0.73 eV.", "The size correction reaches 2.1 eV, so the energy at a charge of −3 is less sure. The charge 0 is stable by only 0.07 eV, which is within this method's error, so it may not be stable at all. Only the nearest neighbours are listed, so longer bonds may be left out.", "Separate calculations, on this crystal or similar ones, suggest that, at a charge of −2 or −3, the vacancy may have a lower structure than this search found, in which an atom of another element has left its own site for the empty one. So the values that this is estimated to change most aren't given, and others may be off by some tenths of an eV. The other values and notes are for the structures that were found, which may persist behind a barrier that wasn't calculated."], "on_the_method": {"known_error": "This sort of defect wasn't checked systematically, but donors' levels deeper than 0.1 eV were 0.4 eV from measured ones on average, and anion vacancies' 0.6 eV; formation energies were 0.5 eV off for Schottky and Frenkel pairs, nearly all in halides, and a like calculation of neutral oxygen vacancies was 0.8 eV off."}}, "run_times": {"this_property": ["Our DFT code, r²SCAN single point (8 atoms, 60 k-points): 7 s on 4 vCPUs (Intel Xeon).", "Our DFT code, HSE06 single point with band energies (8 atoms, 75 k-points, bands at 3 k-points): 1.9 min on 16 vCPUs (Intel Xeon).", "Our DFT code, r²SCAN single point with band energies (8 atoms, 5×5×5 k-mesh, bands at 4 k-points): 16 s on 4 vCPUs (Intel Xeon).", "Our DFT code, r²SCAN DFPT Γ-point phonons, permittivity and Born charges with their ground state (8 atoms, 120 k-points, 8×8×8 k-mesh for the density and further k-points of its own for the field's response): 99 s on 16 vCPUs (AMD EPYC).", "pydefect, finite-size charge corrections, 57 runs: 2 to 4 s each on 4 vCPUs, summing to 2.5 min.", "Its runs, timed or not, include those on the perfect crystal, and any on an element, but not those behind its hull of competing phases."]}}